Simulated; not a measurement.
{"material": "amorphous Hf₅₆Ta₄₄ oxide", "family": "amorphous high-κ oxides", "design": {"base": "Hf", "second": "Ta", "second_percent": 44, "third": null, "third_percent": 0, "fourth": null, "fourth_percent": 0, "nitrogen": 0}, "nominal_atomic_percent": {"Hf": 17.39, "O": 68.94, "Ta": 13.66}, "method": "One cell of this glass, which learned potentials quenched from the melt and DFT then relaxed. One cell's values scatter about the glass's. Springs kept the hot anions from pairing. So fast a quench leaves more disorder than a real glass has, and the composition may really crystallise or unmix. VASP then calculated the cells in r²SCAN+rVV10 at one k-point, without spin. A cell counts as relaxed if no force is over 0.15 eV/Å. A learned potential proposes how the ions follow a strain or a field, and directions in which it slides are pinned. That can leave one cell's modulus a fifth too high. The moduli are Voigt's averages, an upper bound. Neighbours are counted within 1.32 times the cation's usual distance to its three nearest anions, and their means are over the cations. The mean bond length averages each kind of bond's median. The formation energy is from the elements' crystals and molecules, whose runs had their own cutoff and k-meshes, with no correction. The electrons' responses are plain r²SCAN's. The spectrum is of independent electrons on a finer mesh, with the empty bands raised by HSE06's shift. Tauc's line is fitted where α is 30,000 to 200,000 per cm, and no gap is given where it ends well below the cells' lowest transitions. The index is at 633 nm, from ε∞ in a finite field, with that spectrum's dispersion.", "check_against_measurements": {"summary": "Against measurements on dense films and bulk glasses of oxides and oxynitrides, this method's mean error, and its root-mean-square error in a change, were: density 1% low and 5% (45 cases); Young's modulus 18% low and 21% (29 cases); index 1% high and 3% (34 cases); dielectric constant κ 3% low and 37% (76 cases); Tauc gap 13% low and 23% (31 cases, and 1 with no value). Over amorphous materials of all sorts, they were 1% high and 2% for 50 bond lengths, and 1% high and 13% for 53 coordination numbers. No formation energy or thermal conductivity was compared.", "properties": {"density": {"bar": "met", "least_change_taken_as_resolved": "12%"}, "Young's modulus": {"bar": "missed, with an error in a change of 21% (23% among films), against a bar of 11% and 64% for predicting no change", "least_change_taken_as_resolved": "26%"}, "refractive index": {"bar": "missed, with an error in a change of 4.1% among films, against a bar of 3.5% and 19% for predicting no change", "least_change_taken_as_resolved": "7%"}, "dielectric constant κ": {"bar": "missed, with an error in a change of 37% (45% among films), against a bar of 15% and 90% for predicting no change", "least_change_taken_as_resolved": "57%"}, "Tauc gap": {"bar": "missed, with an error in a change of 23%, against a bar of 9% and 39% for predicting no change", "least_change_taken_as_resolved": "26%"}, "mean bond length": {"bar": "missed, with an error in a change of 2.7% among films, against a bar of 2% and 22% for predicting no change", "least_change_taken_as_resolved": "4%"}, "mean coordination number": {"bar": "missed, with an error in a change of 13% (15% among films), against a bar of 10% and 69% for predicting no change", "least_change_taken_as_resolved": "17%"}}}, "atoms_in_the_cell": {"Hf": 18, "O": 71, "Ta": 14}, "density_g_per_cm3": 8.55, "youngs_modulus_gpa": 127.982, "mean_coordination": 6.0, "mean_bond_length_angstrom": 2.04, "formation_energy_ev_per_atom": -3.383, "static_dielectric_constant": 17.6, "refractive_index": 2.093, "tauc_gap_ev": 5.016, "bulk_modulus_gpa": 97.511, "shear_modulus_gpa": 49.944, "electronic_dielectric_constant": 4.23, "hse06_gap_between_levels_at_gamma_ev": 4.975, "failures": [], "structure_from_the_learned_potential": {"cubic_cell_side_angstrom": 11.063, "positions_angstrom": {"Hf": [[0.64, 8.925, 5.099], [8.125, 8.484, 0.041], [9.727, 3.221, 3.827], [5.686, 8.756, 2.212], [0.597, 0.327, 2.759], [6.822, 5.111, 2.957], [4.618, 1.709, 9.964], [3.186, 8.243, 7.632], [5.66, 9.468, 9.273], [7.467, 2.621, 1.099], [7.529, 4.668, 6.3], [6.707, 8.547, 6.139], [9.81, 6.389, 5.293], [0.121, 9.215, 8.994], [5.84, 6.125, 0.007], [8.474, 0.828, 9.931], [9.679, 0.184, 6.387], [0.208, 3.138, 6.671]], "O": [[10.068, 10.026, 2.149], [6.588, 1.979, 10.401], [5.013, 10.421, 3.203], [2.025, 1.101, 3.914], [5.435, 0.317, 8.541], [1.782, 11.046, 1.133], [6.092, 6.791, 2.106], [8.291, 9.847, 5.775], [8.033, 0.783, 7.692], [7.442, 10.163, 10.105], [10.495, 10.645, 4.567], [7.006, 2.782, 6.083], [3.89, 3.226, 0.031], [5.303, 5.36, 9.297], [7.564, 9.448, 1.814], [2.7, 4.89, 9.059], [7.986, 5.623, 4.456], [5.01, 2.776, 8.077], [3.723, 8.865, 1.417], [1.682, 10.507, 9.381], [5.264, 7.435, 5.157], [1.026, 5.026, 6.889], [8.68, 1.136, 0.759], [5.043, 9.017, 7.323], [5.962, 0.182, 5.787], [0.964, 8.729, 0.054], [3.803, 6.079, 0.419], [7.869, 3.295, 3.12], [5.976, 8.298, 0.047], [7.779, 0.423, 3.769], [10.806, 9.636, 7.036], [10.665, 2.011, 2.686], [9.544, 7.637, 1.231], [3.541, 6.403, 7.062], [2.941, 6.167, 4.019], [5.299, 4.698, 4.026], [0.392, 3.474, 8.667], [5.674, 5.257, 6.693], [4.55, 1.999, 4.576], [0.914, 4.995, 10.706], [2.662, 1.783, 9.258], [3.549, 4.112, 6.032], [7.895, 5.047, 8.18], [3.721, 8.77, 9.571], [10.286, 10.963, 9.679], [9.518, 8.278, 9.573], [1.408, 7.514, 8.634], [9.708, 8.178, 4.238], [0.698, 6.889, 4.923], [8.033, 6.964, 6.446], [0.943, 6.752, 2.108], [4.354, 10.967, 10.838], [9.048, 2.757, 9.519], [7.122, 8.218, 8.324], [1.177, 9.243, 3.195], [2.107, 4.364, 2.058], [9.202, 3.948, 0.939], [10.947, 1.274, 7.662], [10.407, 5.147, 3.579], [2.278, 9.117, 6.166], [9.976, 1.992, 5.442], [10.04, 5.53, 9.46], [1.211, 3.704, 4.569], [7.714, 6.618, 10.349], [1.999, 2.032, 6.522], [0.336, 2.244, 10.89], [6.507, 4.51, 0.997], [5.946, 1.763, 2.124], [6.974, 8.735, 4.015], [9.622, 4.369, 5.967], [10.268, 6.765, 7.389]], "Ta": [[2.848, 9.838, 0.134], [8.573, 6.771, 8.458], [10.228, 3.797, 10.494], [0.89, 1.307, 9.34], [4.27, 4.598, 7.952], [2.708, 4.634, 0.258], [4.33, 5.838, 5.216], [0.773, 5.64, 8.588], [2.739, 2.501, 4.951], [0.104, 8.393, 1.685], [6.317, 1.36, 7.122], [1.278, 5.459, 3.424], [8.596, 9.75, 3.622], [5.852, 0.867, 3.739]]}}, "structure_relaxed_by_dft": {"cubic_cell_side_angstrom": 11.015, "positions_angstrom": {"Hf": [[0.666, 8.902, 5.078], [8.096, 8.47, 0.026], [9.669, 3.215, 3.809], [5.668, 8.724, 2.206], [0.671, 0.357, 2.732], [6.762, 5.07, 2.945], [4.573, 1.706, 9.884], [3.146, 8.21, 7.605], [5.603, 9.442, 9.248], [7.381, 2.581, 1.124], [7.503, 4.606, 6.269], [6.659, 8.615, 6.088], [9.746, 6.38, 5.262], [0.12, 9.201, 8.958], [5.816, 6.108, 0.015], [8.388, 0.861, 9.839], [9.634, 0.193, 6.347], [0.205, 3.128, 6.628]], "O": [[10.06, 10.025, 2.107], [6.532, 1.968, 10.358], [5.0, 10.368, 3.223], [2.19, 1.179, 3.767], [5.366, 0.322, 8.444], [1.785, 0.034, 1.065], [6.074, 6.761, 2.099], [8.369, 9.751, 5.696], [7.923, 0.765, 7.608], [7.391, 10.136, 10.038], [10.523, 10.634, 4.537], [7.019, 2.706, 6.014], [3.878, 3.207, 0.04], [5.283, 5.38, 9.242], [7.54, 9.449, 1.79], [2.677, 4.896, 9.05], [7.932, 5.576, 4.436], [4.966, 2.777, 8.019], [3.703, 8.835, 1.433], [1.68, 10.475, 9.324], [5.255, 7.426, 5.123], [1.026, 4.996, 6.871], [8.6, 1.118, 0.735], [4.988, 8.956, 7.324], [6.069, 10.863, 5.777], [0.972, 8.689, 0.056], [3.781, 6.059, 0.426], [7.806, 3.251, 3.119], [5.945, 8.28, 0.058], [7.763, 0.436, 3.754], [10.791, 9.608, 6.997], [10.649, 2.012, 2.691], [9.492, 7.617, 1.229], [3.53, 6.373, 7.023], [2.927, 6.192, 4.007], [5.217, 4.623, 3.982], [0.382, 3.45, 8.647], [5.644, 5.193, 6.633], [4.671, 1.789, 5.041], [0.879, 5.001, 10.684], [2.629, 1.799, 9.202], [3.503, 4.097, 5.996], [7.847, 5.027, 8.134], [3.674, 8.698, 9.553], [10.228, 10.941, 9.653], [9.474, 8.257, 9.515], [1.379, 7.498, 8.59], [9.733, 8.144, 4.119], [0.695, 6.855, 4.928], [7.99, 6.963, 6.391], [0.942, 6.709, 2.115], [4.365, 10.893, 10.74], [8.996, 2.778, 9.459], [7.089, 8.222, 8.268], [1.219, 9.235, 3.169], [2.118, 4.333, 2.082], [9.115, 3.917, 0.967], [10.854, 1.289, 7.642], [10.353, 5.132, 3.566], [2.314, 9.102, 6.104], [9.921, 1.985, 5.412], [9.97, 5.524, 9.418], [1.225, 3.67, 4.596], [7.669, 6.607, 10.295], [1.955, 1.918, 6.473], [0.344, 2.277, 10.891], [6.458, 4.475, 0.984], [5.819, 1.813, 2.225], [6.986, 8.68, 3.973], [9.59, 4.35, 5.932], [10.216, 6.738, 7.343]], "Ta": [[2.833, 9.777, 0.116], [8.511, 6.77, 8.394], [10.159, 3.807, 10.476], [0.846, 1.333, 9.325], [4.244, 4.595, 7.925], [2.685, 4.612, 0.267], [4.32, 5.832, 5.184], [0.751, 5.624, 8.569], [2.805, 2.467, 5.001], [0.113, 8.35, 1.7], [6.182, 1.278, 6.957], [1.275, 5.416, 3.45], [8.607, 9.702, 3.564], [5.864, 0.835, 3.792]]}}, "run_times": ["melt and quench on the learned potential PET-MAD-S 1.6, 5 runs (100 to 103 atoms): 4,018 to 9,391 s each on 4 vCPUs (AMD EPYC, Intel Xeon).", "r²SCAN+rVV10 relaxation in VASP, 6 runs (100 to 103 atoms): 457 to 1,169 s each on 16 vCPUs (AMD EPYC, Intel Xeon).", "r²SCAN response to a field in VASP, 4 runs (100 to 103 atoms): 1,291 to 4,240 s each on 16 vCPUs (AMD EPYC, Intel Xeon).", "r²SCAN+rVV10 force constants in VASP, 4 runs (100 to 103 atoms): 570 to 1,103 s each on 16 vCPUs (AMD EPYC, Intel Xeon).", "r²SCAN+rVV10 elastic constants in VASP, 6 runs (100 to 103 atoms): 937 to 2,119 s each on 16 vCPUs (AMD EPYC, Intel Xeon).", "HSE06 levels in VASP, 4 runs (100 to 103 atoms): 231 to 431 s each on 16 vCPUs (AMD EPYC, Intel Xeon).", "r²SCAN optical spectrum in VASP, 4 runs (100 to 103 atoms): 544 to 1,282 s each on 16 vCPUs (AMD EPYC, Intel Xeon).", "melt and quench on the learned potential PET-MAD-S 1.6 (with VASP's single points, to correct its pressure) (103 atoms): 4,608 s on 4 vCPUs (Intel Xeon)."]}